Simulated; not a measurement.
{"formula": "Ra2AgScO4", "space_group": "P4/mmm", "property": "spin–orbit splittings at the band edges", "method": {"name": "r²SCAN with spin–orbit coupling", "program": "dft", "known_error": "In our tests on 11 semiconductors with no atom heavier than tellurium, r²SCAN's split-off energies were typically 5% under the measured ones (in Carrier and Wei, arXiv:cond-mat/0403409), while its gaps are usually too narrow, and its spin splittings have had only one test against measurement (Sakano et al., arXiv:1205.3005)."}, "notes": ["The bands, and so the gap, were made self-consistent with spin–orbit coupling, with no atom moved.", "The crystal has an inversion, which with time reversal keeps every level twofold, so no band's spins are split.", "The remaining notes are on the crystal's structure and ground state.", "Nearly all the compounds of Ra from which the hull is built are copies of like elements' compounds, so a missing competing phase is likelier than usual.", "r²SCAN puts Cu's and Ag's filled d levels too high, so such a compound's gap is typically 0.8 to 1.5 eV too narrow, and can close."], "structure": {"cell": {"a": 4.19, "c": 8.426}, "sites": [["Ag", "1a", 0, 0, 0], ["Ra", "2h", 0.5, 0.5, 0.2725], ["Sc", "1b", 0, 0, 0.5], ["O", "2e", 0, 0.5, 0.5], ["O", "2g", 0, 0, 0.2397]], "relaxed_in": "r²SCAN", "starting_structure": "a guess, made by putting other elements into another crystal's structure, with its cell estimated from like compounds, by learned potentials and a fit to DFT's volumes"}, "values": {"r²SCAN_gap_without_the_coupling_eV": 2.47, "r²SCAN_gap_with_the_coupling_eV": 2.38, "valence_top_at": "Z", "conduction_bottom_at": "X", "valence_spin_splitting_meV": 0, "valence_spin_splitting_coefficient_α_eV_Å": 0, "conduction_spin_splitting_meV": 0, "conduction_spin_splitting_coefficient_α_eV_Å": 0}, "ground_state": {"method": "r²SCAN", "program": "dft", "energy_above_hull_meV_per_atom": 0, "magnetic_order": "none"}, "notes_on_the_results": {"notes": ["Without the coupling, neither edge is a threefold level that lies clear of the other bands, so no split-off energy is given."]}, "run_times": {"this_property": ["r²SCAN+SOC single point with band energies (8 atoms, 64 k-points, with a search for the band edges over many further k-points): 35 s on 16 vCPUs (AMD EPYC)."]}}